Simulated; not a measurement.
{"formula": "Hf3ZrO8", "space_group": "P1", "property": "Seebeck coefficient against doping and temperature", "of": {"carriers": "electrons"}, "method": {"name": "Boltzmann equation at a constant relaxation time, on r²SCAN's bands with spin–orbit coupling", "program": "The DFT code and BoltzTraP2 26.3.1"}, "notes": ["BoltzTraP2 interpolated the bands from 438 k-points that symmetry leaves distinct, and misses further points near the edges by about 1 meV.", "Each mass is that of one parabolic band with as many electrons and the same conductivity or Seebeck coefficient.", "The values without an axis are for grains of all orientations side by side. In so low a symmetry the axes are the conductivity's principal ones, which are found anew at each doping and temperature.", "While one sign of carrier conducts, the coefficient depends on how the relaxation time changes with energy, and not on its length. The second set of values has scattering in proportion to the density of states, which in doped crystals missed measurements by more, nearly always falling short, and sometimes had the wrong sign.", "Doping only moves the Fermi level in the static crystal's bands, which is crude at 10²¹ per cm³. Phonon drag and polarons are left out, and whether the crystal can be so doped or so heated isn't calculated.", "The remaining notes are on the crystal's structure and ground state.", "The gap in r²SCAN is typically 20 to 30% too narrow, by our tests."], "caution": "Some of these results are doubtful; see the notes after them.", "values": {"net_doping_per_cm3": [1e+18, 1e+19, 1e+20, 1e+21], "seebeck_coefficient_microvolt_per_K": {"300 K": [-650, -452, -264, -114], "600 K": [-765, -567, -371, -189], "900 K": [-820, -622, -424, -233]}, "seebeck_coefficient_with_scattering_by_density_of_states_microvolt_per_K": {"300 K": [-555, -358, -172, -53], "600 K": [-677, -479, -285, -120], "900 K": [-748, -550, -353, -172]}, "seebeck_coefficient_by_axis_microvolt_per_K": {"best conducting": {"300 K": [-644, -447, -259, -118], "600 K": [-769, -571, -375, -195], "900 K": [-824, -626, -428, -236]}, "second": {"300 K": [-642, -444, -255, -111], "600 K": [-765, -567, -372, -196], "900 K": [-830, -632, -434, -243]}, "third": {"300 K": [-680, -482, -290, -109], "600 K": [-758, -560, -361, -164], "900 K": [-793, -594, -396, -202]}}, "conductivity_over_relaxation_time_1e18_per_ohm_m_s": {"300 K": [0.011, 0.11, 1.1, 8.8], "600 K": [0.0086, 0.085, 0.84, 7.7], "900 K": [0.0072, 0.072, 0.72, 6.8]}, "conductivity_over_relaxation_time_by_axis_1e18_per_ohm_m_s": {"best conducting": {"300 K": [0.014, 0.14, 1.3, 11], "600 K": [0.011, 0.11, 1.1, 9.7], "900 K": [0.0092, 0.091, 0.91, 8.7]}, "second": {"300 K": [0.013, 0.13, 1.2, 9.9], "600 K": [0.0096, 0.095, 0.94, 8.7], "900 K": [0.0083, 0.083, 0.82, 8.0]}, "third": {"300 K": [0.0062, 0.062, 0.62, 5.8], "600 K": [0.0055, 0.055, 0.54, 4.6], "900 K": [0.0042, 0.042, 0.42, 3.7]}}, "fermi_level_above_the_conduction_band_bottom_eV": {"300 K": [-0.12, -0.06, 0.0, 0.09], "600 K": [-0.32, -0.2, -0.08, 0.06], "900 K": [-0.55, -0.37, -0.19, 0.0]}, "conductivity_mass_in_electron_masses": {"300 K": [2.6, 2.6, 2.7, 3.2], "600 K": [3.3, 3.3, 3.3, 3.7], "900 K": [3.9, 3.9, 3.9, 4.2]}, "seebeck_mass_in_electron_masses": {"300 K": [3.4, 3.4, 3.5, 4.2], "600 K": [4.1, 4.1, 4.1, 4.4], "900 K": [4.2, 4.2, 4.2, 4.2]}, "highest_power_factor_over_relaxation_time_1e10_W_per_m_K2_s": {"300 K": 12, "600 K": 28, "900 K": 37}, "doping_at_that_power_factor_per_cm3": {"300 K": 8e+20, "600 K": 1e+21, "900 K": 1e+21}, "seebeck_coefficient_at_that_power_factor_microvolt_per_K": {"300 K": -128, "600 K": -189, "900 K": -233}, "gap_of_these_bands_eV": 4.62}, "structure": {"cell": {"a": 5.041, "b": 5.069, "c": 5.256, "alpha": 90.09, "beta": 90.01, "gamma": 90.15}, "sites": [["Hf", "1a", 0, 0, 0], ["Hf", "1a", 0, 0.5007, 0.4353], ["Hf", "1a", 0.5346, 0.5004, 0.9356], ["Zr", "1a", 0.5329, 0.0008, 0.4989], ["O", "1a", 0.1954, 0.1417, 0.3358], ["O", "1a", 0.2008, 0.6429, 0.1035], ["O", "1a", 0.3369, 0.1406, 0.8374], ["O", "1a", 0.3373, 0.6371, 0.6027], ["O", "1a", 0.7301, 0.2514, 0.1981], ["O", "1a", 0.7312, 0.7498, 0.2353], ["O", "1a", 0.8069, 0.2504, 0.7001], ["O", "1a", 0.8076, 0.7491, 0.7367]], "relaxed_in": "r²SCAN", "starting_structure": "an ordered model of a disordered alloy, made by putting other elements into a structure from the Materials Project or the Crystallography Open Database and relaxing it with the learned potential PET-OMat"}, "ground_state": {"method": "r²SCAN", "program": "dft", "energy_above_hull_meV_per_atom": 20, "magnetic_order": "none"}, "notes_on_the_results": {"notes": ["The bands have a gap of 4.62 eV, against a gap of 4.65 eV without spin–orbit coupling.", "Within 0.3 eV of their bottom, the conduction bands have minima at a point near k = (0.46, −0.38, 0.25) (2 valleys, with one spin), at a point near k = (0.5, −0.36, 0.28) (2 valleys, with one spin, 0.04 eV higher), at a point near k = (0.39, 0.49, −0.12) (2 valleys, with one spin, 0.19 eV higher), at the zone-boundary point k = (0.5, −0.5, 0.5) (one valley, 0.21 eV higher) and further off at other points. Here k is in the reciprocal axes of the conventional cell. Valleys with a barrier of under 15 meV between them count as one. Where the coupling parts the spins, a valley that is named for a point may lie beside it.", "The highest power factor is sought among the dopings of 10¹⁷ to 10²¹ per cm³ that give the coefficient the carriers' own sign, and leave the Fermi level within 0.5 eV of the gap. At 600 and 900 K it is still rising at one of those limits."], "on_the_method": {"known_error": "In our only tests with gaps over 1 eV in r²SCAN, on three oxides and TiCoSb, whose gaps reach 2.2 eV, it fell short of all 14 measured coefficients, typically by a third."}}, "run_times": {"this_property": ["r²SCAN+SOC single point with band energies, 4 runs (12 atoms, 90 k-points): from 24 s (bands at 20 k-points) to 52 s (bands at 148 k-points) on 16 vCPUs (AMD EPYC), summing to 2.8 min.", "BoltzTraP2, band interpolation and Boltzmann transport (12 atoms, 24 bands, 438 irreducible k-points): 18 s on 4 vCPUs (AMD EPYC).", "BoltzTraP2, band interpolation and search for valleys (12 atoms, 24 bands, 438 irreducible k-points): 8 s on 4 vCPUs (AMD EPYC).", "Together these used 46 vCPU-minutes."]}}